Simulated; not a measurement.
{"formula": "CaNbO3", "space_group": "R3c", "property": "surface energy and work function", "of": {"face": "(0 1 -1 2)", "terminations": ["O, with Ca at 0.12 Å beneath it as cut", "O, with Nb at 0.28 Å beneath it as cut"]}, "method": {"name": "r²SCAN on a slab", "program": "dft", "known_error": "In our r²SCAN tests on four faces of Fe and Ni, work functions were 0.25 to 1.0 eV too low, and Fe's mean surface energy matched measurement; other magnets' are untested."}, "notes": ["The slab was started in the crystal's magnetic order, and no other was tried at the face.", "The surface stress is rough: in our test on one face of a metal, it went from 0.8 to 1.9 N/m with the mesh and the thickness.", "The slab's two sides differ, so its energy and stress are their means, and any pair of numbers is in the order of the terminations.", "The slab is bare and stoichiometric. A learned potential (PET-OMat) chose its cut and starting positions, from which r²SCAN relaxed it, with its middle held. A reconstruction may have been missed, and no other thickness was tried.", "The remaining notes are on the crystal's structure and ground state.", "Without a U, r²SCAN can turn an insulating oxide or halide with moments into a metal.", "r²SCAN can give a metal moments that are too large, or that the real one lacks, and can choose the wrong order."], "caution": "Some of these results are doubtful; see the notes after them.", "structure": {"cell": {"a": 5.6, "c": 13.708}, "sites": [["Ca", "6a", 0, 0, 0], ["Nb", "6a", 0, 0, 0.2358], ["O", "18b", 0.0898, 0.3376, 0.3162]], "relaxed_in": "r²SCAN", "starting_structure": "a calculated one from the Open Quantum Materials Database", "slab": {"atoms": 30, "thickness_A": 11.9, "surface_cell": {"a": 5.6, "b": 5.6, "gamma": 90.0}}}, "values": {"mean_surface_energy_J_per_m2": 1.22, "work_function_eV": [1.69, 1.94], "mean_tensile_surface_stress_averaged_over_directions_N_per_m": 0.2, "outer_atoms_move_out_from_slab_middle_A": [{"O": -0.07}, {"O": -0.12}]}, "ground_state": {"method": "r²SCAN", "program": "dft", "energy_above_hull_meV_per_atom": 84, "magnetic_order": "ferromagnetic", "kind_of_order_is_decided_in_this_method": false}, "notes_on_the_results": {"notes": ["Those differ slightly, which adds to the error of any difference between the runs, and can by itself fail a check.", "The cut breaks 6.4 Ca–O (2.37 Å) and 6.4 Nb–O (2.02 Å) bonds per nm², besides 12.8 Ca–O (3.04 Å) contacts, for the two new faces together.", "The remaining notes are on the crystal's structure and ground state.", "Another structure of this formula, one from the Materials Project in space group Pnma, lies 23 meV per atom below the crystal.", "The magnetic order is undecided, since a rougher run with opposed spins, which are slight within the atomic spheres, ended near or below parallel spins and wasn't followed up."]}, "run_times": {"this_property": ["The learned potential PET-OMat, first guess at the structure, which DFT may not use (10 atoms): 8 s on 4 vCPUs (AMD EPYC).", "The learned potential PET-OMat, screening and relaxations of candidate slabs, 3 runs (at most 96 atoms): from 85 s (1 face) to 4.5 min (13 faces) on 16 vCPUs (AMD EPYC), summing to 7.3 min.", "r²SCAN relaxation in a fixed cell, 4 runs (spin-polarised, cell with vacuum): from 2.4 min (30 atoms, 49 k-points, 8 steps) to 15 min (60 atoms, 28 k-points, 9 steps) on 16 vCPUs (Intel Xeon), summing to 32 min.", "r²SCAN single point, 12 runs (spin-polarised): from 45 s (10 atoms, 1,500 k-points) to 14 min (60 atoms, 60 k-points, cell with vacuum) on 16 vCPUs, summing to 57 min.", "r²SCAN relaxation in a fixed cell (30 atoms, 49 k-points, spin-polarised, cell with vacuum, 9 steps): 25 min on 16 vCPUs (Intel Xeon).", "r²SCAN single point (30 atoms, 100 k-points, spin-polarised, cell with vacuum): 7.4 min on 16 vCPUs (Intel Xeon).", "Together these used 34 vCPU-hours.", "These runs were for 5 cuts of its faces together."]}}